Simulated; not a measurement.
{"formula": "Ti4VMn5", "space_group": "P4/mmm", "property": "optical response and colour of a metal", "method": {"name": "r²SCAN", "program": "dft", "known_error": "In our tests on 21 metals, its reflectance near 633 nm missed the measured one by 4 percentage points in the median, but by 19 to 28 in copper, TiN and AuAl₂, and in an earlier test by 38 in VN."}, "notes": ["The spectrum is that of independent particles, without local fields or spin–orbit coupling. The free electrons' damping isn't calculated, but taken as 0.1 eV. The transitions between bands are smeared by 0.1 eV, and their lifetimes, which would smooth peaks and dips, are left out.", "A reflectance is a flat surface's at normal incidence, and the colour is that of its mirror reflection in daylight. They and ε are means over polarisations. The film is free-standing and has that mean ε, and the sunlight is AM1.5G. The sphere is far smaller than the wavelength, and a value for a range is a mean over photon energy. The dip is the lowest clear local minimum from 390 to 750 nm, and its place is only rough.", "These are the figures of the magnetic order that is given, and can change much with that order. The plasma energy and colour can be far off if the moments are false.", "The lowest plasmon is taken as the first energy at which ε₁ rises through zero with an ε₂ under 2, or under 5 if that zero is sharp. The strongest peak of energy loss can lie far higher. Over 8 eV ε₁ often grazes zero, so the plasmon can be many eV wide, and another zero could have counted. Its energy hasn't been tested against measurement.", "The remaining notes are on the crystal's structure and ground state.", "r²SCAN can give a metal moments that are too large, or that the real one lacks, and can choose the wrong order."], "structure": {"cell": {"a": 3.008, "c": 15.14}, "sites": [["Ti", "2g", 0, 0, 0.2019], ["Ti", "2g", 0, 0, 0.3951], ["V", "1a", 0, 0, 0], ["Mn", "1d", 0.5, 0.5, 0.5], ["Mn", "2h", 0.5, 0.5, 0.0945], ["Mn", "2h", 0.5, 0.5, 0.2987]], "relaxed_in": "r²SCAN", "starting_structure": "a calculated one from the Alexandria database"}, "values": {"unscreened_plasma_energy_of_free_electrons_eV": 4.33, "least_unscreened_plasma_energy_over_polarisations_eV": 3.29, "polarisation_of_plasmon_and_onset": "across c", "lowest_plasmon_eV": 9.84, "interband_onset_eV": null, "reflectance_percent": {"450 nm": 49, "550 nm": 46, "633 nm": 48, "650 nm": 49}, "permittivity_at_633_nm": {"ε1": 3.9, "ε2": 17}, "dip_in_reflectance": {"wavelength_nm": 550, "reflectance_percent": 46}, "interband_ε2": {"0.5 eV": 60, "0.75 eV": 53, "1 eV": 31, "1.25 eV": 22, "1.5 eV": 21, "2 eV": 17, "3 eV": 20, "5 eV": 11}, "colour_CIELAB": {"L*": 74, "a*": 1, "b*": -2, "C*": 2}, "sunlight_absorbed_by_an_opaque_piece_percent": 44, "daylight_through_a_10_nm_film_percent": 26, "width_of_hyperbolic_range_eV": 0.0, "absorption_of_a_small_sphere_in_water_um2_per_um3": {"400 to 700 nm": 11, "700 to 1350 nm": 6.1}, "mean_interband_ε2_from_800_to_2500_nm": 35}, "ground_state": {"method": "r²SCAN", "program": "dft", "energy_above_hull_meV_per_atom": 1, "magnetic_order": "ferrimagnetic"}, "notes_on_the_results": {"notes": ["The free electrons' plasma energy is 4.33 eV (4.8 across c and 3.3 along c). The plasmon is given for light polarised across c, where the crystal conducts best. That polarisation's ε₁ first rises through zero at 1.49 eV, but with an ε₂ of 22 that is too damped to count as a plasmon. The lowest zero that is sharp, or has little loss, is the plasmon at 9.84 eV.", "Up to 8 eV, the mean ε₂ of the transitions between bands has local peaks of 24 at 3.8 eV and 4.5 at 7.6 eV. For light polarised across c, the ε₂ of the transitions between bands is already over 1 at 0.3 eV, the lowest energy that is looked at, so no onset is given. A clear window, in which it stays under 1 just above the plasmon, is looked for only where the plasmon lies under 5 eV.", "At 633 nm, depending on the polarisation, it reflects 49% across c and 46% along c, a contrast of 2 points by the unrounded values.", "The absorption of a small sphere of it in water has no strong, clear peak between 0.5 and 5 eV, but rises to 39 μm² per μm³ by 5 eV. The sphere's plasmon needs ε₁ near −3.5 and a small ε₂.", "From 1.49 eV to 1.72 eV, ε₁ is negative for one polarisation and positive for another, and that is the widest of several such stretches. But to count as hyperbolic it has to be larger in size than ε₂ in both, and no such range is 0.05 eV wide. Within that stretch it comes nearest at 1.64 eV, where ε is 1.7 + 20i across c and −1.5 + 18i along c."]}, "run_times": {"this_property": ["r²SCAN single point with independent-particle optics (10 atoms, 676 k-points, 338-point k-mesh for the optics, 164 bands, k·p interpolation between the k-points, spin-polarised): 89 s on 16 vCPUs (AMD EPYC)."]}}